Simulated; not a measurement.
{"formula": "Ce5Y3N8", "space_group": "R-3m", "property": "band gap", "method": {"name": "HSE06, without phonons or spin–orbit coupling", "program": "dft", "known_error": "In our tests HSE06 left no gap in two magnets that are measured to have one of about 1 eV or more."}, "notes": ["The calculation keeps the crystal's symmetry, so it could miss a gap that needs orbitals or charges to order, or atoms to pair.", "The remaining notes are on the crystal's structure and ground state.", "r²SCAN leaves the 4f electron of trivalent Ce at the Fermi level, which can make an insulator a metal. A partly filled 4f shell has several states in r²SCAN, and a calculation can end in one that is up to 0.1 eV per atom above the lowest.", "r²SCAN can give a metal moments that are too large, or that the real one lacks, and can choose the wrong order."], "caution": "The crystal's structure or ground state is in some doubt; see the notes after the results.", "values": {"band_gap_eV": 0.0, "sizes_of_the_largest_moments_within_atomic_spheres_μB": {"Ce": 0.89}}, "structure": {"cell": {"a": 7.084, "c": 17.394}, "sites": [["Ce", "3a", 0, 0, 0], ["Ce", "3b", 0, 0, 0.5], ["Ce", "9d", 0.5, 0, 0.5], ["Y", "9e", 0.5, 0, 0], ["N", "6c", 0, 0, 0.2512], ["N", "18h", 0.1652, 0.8348, 0.585]], "relaxed_in": "r²SCAN", "starting_structure": "a calculated one from the Alexandria database"}, "ground_state": {"method": "r²SCAN", "program": "dft", "energy_above_hull_meV_per_atom": 18, "band_gap_eV": 0.0, "magnetic_order": "antiferromagnetic", "kind_of_order_is_decided_in_this_method": false}, "notes_on_the_results": {"notes": ["The remaining notes are on the crystal's structure and ground state.", "The magnetic order is undecided, since the lowest states are too close to rank with confidence."]}, "run_times": {"this_property": ["HSE06 single point with band energies, 2 runs (32 atoms, 32 k-points, bands at 3 k-points, spin-polarised): 33 min to 5.5 h each on 32 vCPUs (Intel Xeon).", "PBEsol+U single point, 2 runs (32 atoms, 4 k-points, spin-polarised): 4.9 to 17 min each on 4 vCPUs (Intel Xeon).", "PBEsol+U search for the lowest filling of the orbitals (32 atoms, 4 k-points, spin-polarised, light settings): 3.6 min on 16 vCPUs (AMD EPYC).", "PBEsol+U single point, with its SCF unconverged (32 atoms, 4 k-points, spin-polarised): 9.1 min on 4 vCPUs (AMD EPYC).", "Together these used 196 vCPU-hours."]}}